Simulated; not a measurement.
{"formula": "Li6FeH8", "space_group": "Fm-3m", "property": "effective masses", "method": {"name": "r²SCAN without spin–orbit coupling or phonons, as the bare bands' conductivity masses, averaged over each edge's carriers at 300 K", "program": "The DFT code and BoltzTraP2 26.3.1"}, "notes": ["The distance to the next band is the least at one k-point, among the states within 0.1 eV of the edge.", "The remaining notes are on the crystal's structure and ground state.", "The gap in r²SCAN is typically 20 to 30% too narrow, by our tests."], "caution": "Some of these results are doubtful; see the notes after them.", "structure": {"cell": {"a": 7.796}, "sites": [["Li", "24d", 0, 0.25, 0.25], ["Fe", "4a", 0, 0, 0], ["H", "8c", 0.25, 0.25, 0.25], ["H", "24e", 0.2099, 0, 0]], "relaxed_in": "r²SCAN", "starting_structure": "a calculated one, made by putting other elements into a structure from the Materials Project or the Crystallography Open Database and relaxing it with the learned potential PET-OMat"}, "values": {"electron_mass_mₑ": 0.79, "electron_density_of_states_mass_mₑ": 1.6, "effective_density_of_conduction_states_at_300_K_per_cm3": 5.2e+19, "conduction_bottom_at": "X", "distance_to_the_next_conduction_band_eV": 2.23, "hole_mass_mₑ": 5.1, "hole_density_of_states_mass_mₑ": 9.9, "effective_density_of_valence_states_at_300_K_per_cm3": 7.8e+20, "valence_top_at": "X", "distance_to_the_next_valence_band_eV": 0.08}, "ground_state": {"method": "r²SCAN", "program": "dft", "energy_above_hull_meV_per_atom": 21, "magnetic_order": "none"}, "notes_on_the_results": {"notes": ["The gap of these bands, 1.26 eV, is well under HSE06's with spin–orbit coupling, 3.11, but HSE06 can overstate the gaps of such compounds, so either may be the nearer."], "on_the_method": {"known_error": "We have no test on bands as narrow as its holes', whose masses depend strongly on the functional, and whose real carriers often hop as small polarons."}}, "run_times": {"this_property": ["r²SCAN single point with band energies, 3 runs (15 atoms, 4×4×4 k-mesh): from 4 s (bands at 22 k-points) to 7 s (bands at 99 k-points) on 4 vCPUs (Intel Xeon), summing to 18 s.", "r²SCAN single point with band energies, 2 runs (15 atoms, 4×4×4 k-mesh, bands at 320 k-points): 4 s each on 16 vCPUs (Intel Xeon).", "BoltzTraP2, band interpolation and Boltzmann transport (15 atoms, 4 bands, 201 irreducible k-points): 6 s on 4 vCPUs (AMD EPYC).", "Together these used 3.7 vCPU-minutes."]}}